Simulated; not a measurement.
{"title": "Selective deposition: binding and first reactions of Et₂S₂ [diethyl disulfide] on bare Ru(0001)", "notation": "A star marks what is bound to the surface.", "series": [{"series": "Selective deposition: Et₂S₂ [diethyl disulfide] on each surface", "what_changes": "the surface"}, {"series": "Selective deposition: each inhibitor on bare Ru(0001)", "what_changes": "the inhibitor"}], "method": {"slab": "The slab was cut from the bulk crystal, with 4 atomic layers. The lowest 2 are held at the bulk's places. For this record DFT relaxed all but the 32 held atoms of the slab's 64 (Ru₆₄), in a periodic cell of 10.79 by 10.79 Å at 120° (1.01 nm²) that is 27.5 Å high.", "dft": "Plane-wave PAW DFT, with a cutoff of 510 eV (around which the plane waves fade out), a 3×3 mesh of k-points shifted from Γ by 0.5 and 0.5 of a step, Gaussian smearing of 0.2 eV and a dipole correction. Each gas is one molecule in a box, at the same cutoff. Structures were converged on r²SCAN+rVV10's own forces, to 0.03 eV/Å unless a doubt says otherwise, by our optimiser, in which a learned potential only chooses the next point. Each energy is then a single point with a search for lower electronic states, magnetic ones included. The values in optB88-vdW, rev-vdW-DF2 and RPBE are such single points on r²SCAN+rVV10's structures, and not those methods' own minima or saddles. RPBE has no dispersion term, so can put a state that dispersion binds, as it does a large adsorbed molecule, far too high.", "search_for_poses": "Poses of the whole molecule were proposed by the learned potential PET-MAD-S 1.6.0 and another learned potential, from 240 starts and by brief heating. DFT relaxed 8 of the lowest. The bound state is the lowest that stayed whole, of those and of the reactions' own starts, and a lower one may exist.", "search_for_reactions": "The sorts of reaction were chosen by rule, from the molecule's groups and the face's sites. Each was searched with the potential PET-MAD (PET-MAD-S 1.6, learned from r²SCAN without spin), with D3(BJ) added, from many docked starts at a few sites of each kind and from the lowest poses, by climbing from half-made bonds and by driving them. DFT followed the likeliest paths of the likeliest sorts, going by their tops and by how firmly their products are held. A product is its own path's, and a lower one may lie at another site. No barrier was searched for between the gas, the bound state and a path's own start. A lower path, or another reaction altogether, may exist.", "states": "All of these are r²SCAN+rVV10's, unless a key names another method. An atom's number is its place in the cell, and a bonded neighbour is any atom within about 1.3 times the sum of the covalent radii, which at a saddle can be a mere contact. Energies count from the surface before the step, with any arriving gas far away. An imaginary wavenumber is from DFT's curvature along a direction that the optimiser's model gave, so its size is a lower limit. Where a molecule has no bound empty level, its LUMO is a state of its box. A d band's centre is taken from 10 eV below the Fermi level to 5 eV above. The dipole is the whole cell's, and is positive where its positive end is on top. Positions are those of the molecule and the atoms that hold it, with the vacuum along +z."}, "known_errors": ["This method's transition states missed our check against measurements: r²SCAN+rVV10 put 18 of 19, mostly of small molecules on silicon and metals, lower against the gas than experiments do, and was off by 0.38 eV on average (76% of their mean size, or 3.7 decades in a rate at 250 °C), and rev-vdW-DF2 by 0.30 eV (59%). A second check judged r²SCAN+rVV10's mean errors by pass marks that we fixed beforehand. Its measurements are mostly of small molecules, and its desorptions mostly of weakly bound ones, near 200 K. The 55 free-energy barriers to desorption from metals were 22% off, mostly too high, which passes, but is no better than guessing one value for all (rev-vdW-DF2 was 30% off, mostly too low, and misses). Without Au and Ag r²SCAN+rVV10's error is 32%, which would miss. The 31 on bare oxides and graphite were 18% off, which passes (rev-vdW-DF2 was 29% off, and misses). The 20 prefactors of desorption were 1.5 decades off, mostly too high, which only just passes, but is no better than guessing one value for all. The 16 free-energy barriers to a first reaction on metals were 26% off, mostly too low, which misses (rev-vdW-DF2 was 26% off, mostly too low, and misses). The 14 free-energy barriers to a layer's decomposition on metals were 51% off, mostly too high, which misses, and is no better than guessing one value for all (rev-vdW-DF2 was 50% off, and misses). The worst was four times too high, in a perfect layer that left its fragments no free site, and 3 more layers gave no value. The 10 chances that a precursor reacts at a collision were 4.2 decades off, too high in 8, which misses, and is no better than guessing one value for all (rev-vdW-DF2 was 4.0 decades off, too high in 8, and misses). About half of those references are our estimates from the dose that saturates a face, whereas the calculation is for its best site. The 12 chances that H₂ or CH₄ reacts at a collision with a metal were 1.6 decades off, too high in 12, which passes (rev-vdW-DF2 was 1.0 decades off, too high in 10, and passes). The 43 full layers' densities were 27% off, which misses. On metals the outcome was right for 42 of 43 molecules that react on heating, and 18 of 27 that leave whole, which misses. Another 5 of its slowest cases hadn't ended. No rate was checked for a precursor of Mo, Ru or Hf, on a native oxide, or for any precursor on a layer.", "In r²SCAN+rVV10, 39 bound states moved by 0.02 eV on average (1% of the binding), and by 0.2 eV at most. The tops of 34 fastest reactions moved by 0.11 eV (11% of the barrier): four were lower by 0.1 to 0.5 eV, and three were higher, the worst by 0.8 and 1.2 eV. Once a slower reaction's top fell by 0.5 eV, which made it the fastest. Both searches share their potentials and their rules for sites, so they can miss the same path.", "Outside the rates, energies are electronic ones, extrapolated to no smearing, with no zero-point, thermal or entropy terms and no spin–orbit coupling. They hold for this slab and coverage, and the slab's size wasn't varied for this case.", "The face is one ideal slab, without steps, defects or impurities other than any that its description names, and it carries one such molecule in each cell.", "These are calculated steps on ideal slabs, and no forecast of whether or where a film grows, even where the methods agree. A rule that we built on such steps called 22 of 50 published cases of selective deposition rightly (44%), where always saying “no selectivity” gets 25."], "binding": {"value": {"quantity": "adsorption energy, which is negative where it binds. With its sign turned it's the barrier to desorption, if none lies in the way of adsorption", "eV": {"r²SCAN+rVV10": -0.86, "optB88-vdW": -0.76, "rev-vdW-DF2": -0.65, "RPBE": 0.57}, "agreement": "The slab's 3 methods with dispersion agree on the sign, and span 0.21 eV, or 24% of r²SCAN+rVV10's value. RPBE, without dispersion, has the opposite sign to r²SCAN+rVV10."}, "relaxed_poses_above_the_lowest_in_r²SCAN+rVV10_eV": "0.00 (it reacted), 0.04 (it reacted), 0.25 (it reacted), 0.28 (it reacted), 0.28 (it reacted), 0.32 (it reacted), 4.35, 4.36. These are the relaxations' own energies, before any search for a lower magnetic state.", "held_by": "no bond or hydrogen bond, going by distances", "shortest_distances_Å": {"its H to the face's Ru": 2.16}, "states": {"the surface alone": {"bonded_neighbours_Å": {"Ru51": "9 Ru at 2.57 to 2.70", "Ru52": "9 Ru at 2.57 to 2.70"}, "bader_charges_e": {"Ru51": -0.06, "Ru52": -0.06}, "work_function_eV": 5.15, "d_band_centres_from_the_fermi_level_eV": {"Ru51": -1.65, "Ru52": -1.65}, "dipole_e_Å": 0.02}, "the free molecule": {"bonded_neighbours_Å": {"S67": "C66 1.83, S68 2.03", "H74": "C66 1.09", "H77": "C69 1.09"}, "bader_charges_e": {"S67": -0.04, "H74": 0.01, "H77": 0.01}, "homo_lumo_gap_eV": {"r²SCAN+rVV10": 4.8}}, "the bound molecule": {"bonded_neighbours_Å": {"Ru51": "9 Ru at 2.58 to 2.72", "Ru52": "9 Ru at 2.58 to 2.72", "S67": "C66 1.82, S68 2.03", "H74": "C66 1.12", "H77": "C69 1.12"}, "bader_charges_e": {"Ru51": -0.04, "Ru52": -0.04, "S67": 0.0, "H74": -0.03, "H77": -0.04, "sum over the atoms from the gas": 0.0}, "work_function_eV": 4.85, "dipole_e_Å": 0.18}}, "vibrations": {"method": "r²SCAN+rVV10, harmonic, with imaginary wavenumbers written as negative", "moving_atoms": "C4H10S2", "zero_point_energy_less_the_reactants_eV": -0.08, "wavenumbers_per_cm": [3111, 3110, 3058, 3058, 3033, 3032, 2915, 2911, 2696, 2674, 1470, 1469, 1448, 1447, 1377, 1376, 1366, 1359, 1259, 1254, 1195, 1185, 1066, 1061, 1043, 1041, 964, 963, 761, 760, 629, 624, 511, 380, 361, 287, 266, 216, 180, 132, 94, 91, 76, 62, 48, 33, 31, -5]}, "positions_Å": "Ru51 -1.35 5.44 12.32; Ru52 -2.70 7.80 12.32; C65 0.54 5.47 15.69; C66 -0.90 5.11 15.43; S67 -2.09 5.62 16.71; S68 -1.94 7.64 16.71; C69 -3.13 8.15 15.43; C70 -4.57 7.78 15.70; H71 0.90 5.00 16.61; H72 0.66 6.55 15.77; H73 1.17 5.11 14.86; H74 -1.26 5.57 14.47; H75 -1.06 4.03 15.33; H76 -2.98 9.23 15.33; H77 -2.78 7.69 14.48; H78 -4.93 8.25 16.62; H79 -4.69 6.70 15.78; H80 -5.21 8.13 14.87"}, "reactions": [{"sort": "scission of its S–S bond", "equation": "Et₂S₂ → C₂H₅S* + C₂H₅S*", "reacting_bonds": {"where_the_path's_search_began": "with the molecule's S brought to a Ru atom bonded to nine Ru, and its S to a Ru atom bonded to nine Ru", "bonds_to_break": ["S68–S67"], "pairs_that_the_search_drew_together": ["S68–Ru55", "S67–Ru51"]}, "outcome": "No barrier was found along this path. DFT followed it downhill to the reacted state. It starts 0.51 eV below the reactants apart, with the gas's nearest atom 3.7 Å from one of the surface's. The product has a lower form, which a learned potential found and DFT relaxed, and the way to it wasn't calculated. The reaction energy is that form's.", "values": [{"quantity": "reaction energy with all the products on the surface, from the reactants apart", "eV": {"r²SCAN+rVV10": -5.25, "optB88-vdW": -4.54, "rev-vdW-DF2": -4.71, "RPBE": -3.13}, "agreement": "The slab's 3 methods with dispersion agree on the sign, and span 0.71 eV, or 14% of r²SCAN+rVV10's value. RPBE, without dispersion, has the same sign as r²SCAN+rVV10."}], "states": [{"state": "the path's start", "is": "no minimum, but the point from which DFT's free relaxation began, as the potential's search placed it", "energy_eV": -0.51, "lengths_Å": {"S68–S67": 2.03, "S68–Ru55": 3.73, "S67–Ru51": 4.0}}, {"state": "the path's end", "is": "a minimum", "energy_eV": -5.14, "lengths_Å": {"S68–S67": 4.32, "S68–Ru55": 2.35, "S67–Ru51": 2.29}, "bonded_neighbours_Å": {"Ru51": "S67 2.29, 9 Ru at 2.58 to 2.79", "Ru55": "S68 2.35, 9 Ru at 2.57 to 2.76", "S67": "C66 1.84, Ru51 2.29, Ru62 2.29, Ru50 2.31", "S68": "C69 1.85, Ru60 2.35, Ru55 2.35"}, "bader_charges_e": {"Ru51": 0.06, "Ru55": 0.08, "S67": -0.39, "S68": -0.33, "sum over the atoms from the gas": -0.58}, "work_function_eV": 3.84, "dipole_e_Å": 0.74, "other_bonds_since_the_reactants": "Ru50–S67, Ru60–S68 and Ru62–S67 formed"}, {"state": "the settled product", "bonded_neighbours_Å": {"Ru51": "S67 2.32, 9 Ru at 2.58 to 2.79", "Ru55": "S68 2.31, 9 Ru at 2.58 to 2.77", "S67": "C66 1.84, Ru62 2.28, Ru50 2.29, Ru51 2.32", "S68": "C69 1.84, Ru60 2.30, Ru55 2.31, Ru56 2.34"}, "bader_charges_e": {"Ru51": 0.08, "Ru55": 0.08, "S67": -0.39, "S68": -0.4}, "work_function_eV": 3.59, "dipole_e_Å": 0.87}], "positions_Å": {"the settled product": "Ru50 0.05 3.08 12.34; Ru51 -1.38 5.48 12.34; Ru55 1.39 5.45 12.32; Ru56 -0.02 7.81 12.34; Ru60 2.70 7.80 12.34; Ru62 -2.75 3.08 12.34; C65 -1.51 1.96 15.99; C66 -1.43 3.45 15.78; S67 -1.37 3.84 13.98; S68 1.38 7.01 14.03; C69 1.79 6.96 15.83; C70 3.13 6.29 16.04; H71 -0.65 1.45 15.55; H72 -2.41 1.55 15.52; H73 -1.54 1.73 17.06; H74 -2.30 3.99 16.16; H75 -0.52 3.89 16.20; H76 1.78 8.00 16.15; H77 0.97 6.43 16.30; H78 3.13 5.27 15.65; H79 3.35 6.25 17.11; H80 3.92 6.85 15.54"}}], "other_sorts_that_were_searched": [{"sort": "scission of one of its C–H bonds", "equation": "Et₂S₂ → C₄H₉S₂* + H*, by C–H scission", "outcome": "The potential ranked it behind those above, so DFT didn't follow it."}], "rates": {"about": "Rates are by transition-state theory, from each named method's energies on r²SCAN+rVV10's structures, with a value for each temperature. The spread is the range of the methods' logarithms. rev-vdW-DF2 and optB88-vdW are close kin, so their agreement shows little. Gases are ideal, with their translation, rigid rotation, symmetry number and spin. Calculated vibrations are r²SCAN+rVV10's harmonic ones, of the whole molecule and of the surface's light atoms that it engages. A small imaginary one counts as real, and any under 50 cm⁻¹ is raised to that. Every site is taken to cover 0.2 nm², to match the calculated one, to ignore its neighbours and to trap each molecule that strikes it while it's empty. Desorption follows from that by detailed balance. “At once” marks a constant over kT/h, about 10¹³ s⁻¹, where this theory fails and no spread is given. A reaction's rate is how fast an unreacted site is converted for good, if that were its only reaction. A product can fall back until its by-product leaves, or until a further step uses it up, which is assumed to take a second. Only the time that a site spends unreacted is counted, so a rate can exceed that step's. A reaction with no barrier, whose product lies below the bound molecule, is taken straight from the gas, with no wait as that molecule, so its rate is an upper limit. The rate includes the wait for a molecule, so it can't exceed the collisions, and methods that all reach that limit may still differ on the barrier. Tunnelling, other conformers and a weakly bound molecule's free gliding are left out, so the spread isn't the whole error. These are single steps on an ideal face, and not rates of growth.", "celsius": [150, 250, 350, 450], "gas_pressure_Pa": 10, "log10_collisions_with_a_site_per_second": [4.4, 4.3, 4.3, 4.2], "the_whole_molecule": {"vibrations": "calculated", "entropy_of_adsorption_J_per_mol_K_at_250_C_and_1_bar": -165, "desorption": {"log10_prefactor_per_second_at_250_C": 16.7, "arrhenius_activation_energy_eV_at_250_C": {"r²SCAN+rVV10": 0.84, "rev-vdW-DF2": 0.63, "optB88-vdW": 0.74}, "log10_rate_constant_per_second": {"r²SCAN+rVV10": [6.7, 8.6, 9.9, 10.8], "rev-vdW-DF2": [9.2, 10.7, 11.6, 12.3], "optB88-vdW": [7.9, 9.6, 10.7, 11.5], "spread": [2.5, 2.1, 1.7, 1.5]}}, "log10_share_of_sites_taken_if_it_did_not_react": {"r²SCAN+rVV10": [-2.3, -4.3, -5.6, -6.6], "rev-vdW-DF2": [-4.8, -6.3, -7.3, -8.0], "optB88-vdW": [-3.5, -5.3, -6.4, -7.2], "spread": [2.5, 2.0, 1.7, 1.4]}}, "reactions": [{"equation": "Et₂S₂ → C₂H₅S* + C₂H₅S*", "note": "No barrier was found on the path to its product, so its rate is an upper limit.", "vibrations": "calculated", "log10_chance_that_a_colliding_molecule_reacts_before_it_leaves": {"r²SCAN+rVV10": [0.0, 0.0, 0.0, 0.0], "rev-vdW-DF2": [0.0, 0.0, 0.0, 0.0], "optB88-vdW": [0.0, 0.0, 0.0, 0.0], "spread": [0.0, 0.0, 0.0, 0.0]}, "log10_rate_per_site_per_second": {"r²SCAN+rVV10": [4.4, 4.3, 4.3, 4.2], "rev-vdW-DF2": [4.4, 4.3, 4.3, 4.2], "optB88-vdW": [4.4, 4.3, 4.3, 4.2], "spread": [0.0, 0.0, 0.0, 0.0]}}]}, "run_times": ["placing of the adsorbate's starts, by geometry alone: 4 s on 4 vCPUs (AMD EPYC).", "relaxations with a learned potential, and not DFT (80 atoms): 47 s on one shared H100.", "search for poses with the learned potential PET-MAD-S 1.6.0 and D3 (80 atoms): 1,359 s on 16 vCPUs (AMD EPYC).", "r²SCAN+rVV10 relaxation, with the learned potential PET-MAD choosing the steps, 10 runs (64 to 80 atoms): 88 to 2,279 s each on 16 vCPUs (AMD EPYC, Intel Xeon).", "r²SCAN+rVV10 single point, with a search for lower electronic states, 5 runs (64 to 80 atoms): 593 to 1,001 s each on 16 vCPUs (AMD EPYC, Intel Xeon).", "r²SCAN+rVV10 relaxation of a molecule in the DFT code, with the learned potential PET-MAD choosing the steps (16 atoms): 32 s on 8 vCPUs (AMD EPYC).", "r²SCAN+rVV10 single point of a molecule in the DFT code, with a search for lower electronic states (16 atoms): 32 s on 8 vCPUs (AMD EPYC).", "search for the step's paths with the learned potential PET-MAD and D3(BJ), 2 runs (80 atoms): 2,870 to 5,341 s each on 16 vCPUs (AMD EPYC).", "r²SCAN+rVV10 search for saddles and their ends in the DFT code, with the learned potential PET-MAD choosing the steps (80 atoms): 560 s on 32 vCPUs (AMD EPYC).", "anneals by molecular dynamics, and relaxations with a learned potential, and not DFT (80 atoms): 24 s on one shared H100.", "rev-vdW-DF2 single point, with a search for lower electronic states, 4 runs (64 to 80 atoms): 237 to 426 s each on 16 vCPUs (AMD EPYC, Intel Xeon).", "optB88-vdW single point, with a search for lower electronic states, 4 runs (64 to 80 atoms): 221 to 1,070 s each on 16 vCPUs (AMD EPYC, Intel Xeon).", "RPBE single point, with a search for lower electronic states, 4 runs (64 to 80 atoms): 198 to 480 s each on 16 vCPUs (AMD EPYC, Intel Xeon).", "rev-vdW-DF2 single point of a molecule in the DFT code, with a search for lower electronic states (16 atoms): 74 s on 8 vCPUs (Intel Xeon).", "optB88-vdW single point of a molecule in the DFT code, with a search for lower electronic states (16 atoms): 60 s on 8 vCPUs (Intel Xeon).", "RPBE single point of a molecule in the DFT code, with a search for lower electronic states (16 atoms): 42 s on 8 vCPUs (Intel Xeon).", "r²SCAN+rVV10 force constants by finite differences in the DFT code, 4 runs (80 atoms): 1,806 to 2,554 s each on 16 vCPUs (AMD EPYC).", "r²SCAN+rVV10 force constants by finite differences in the DFT code (16 atoms): 843 s on 8 vCPUs (Intel Xeon)."]}